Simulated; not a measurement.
{"formula": "TlHgCl3", "space_group": "Pnma", "property": "a U for most anions' p and metals' d shells, and the gap", "method": {"name": "ACBN0, starting from the crystal as relaxed in r²SCAN+rVV10", "program": "Octopus 16.4; Quantum ESPRESSO 7.5", "run_in": "PBEsol+U by ACBN0", "as_run": ["Octopus calculated a U, less its J, for each shell below, from its own orbitals and occupations by ACBN0, self-consistently in PBEsol, without spin or spin–orbit coupling and with no atom moved."], "by_quantity": ["band gap: PBEsol with ACBN0's U's"], "in_general": "ACBN0 gives most anions' p shells and most metals' filled or filling d shells a U, from their Hartree–Fock energy, self-consistently in PBEsol without spin–orbit coupling. Its orbitals aren't orthogonalised, which can change gaps by 1 eV. A magnet starts from its ground state's order, and its orbitals' states aren't searched. On 67 crystals, four magnetic, our tests missed measured gaps by 0.5 eV on average, and by up to 2.4. Octopus calculates the U's and the bands, and Quantum ESPRESSO checks the gap with the same U's. Our own scripts read the gaps from them."}, "notes": ["Octopus calculated a U, less its J, for each shell below, from its own orbitals and occupations by ACBN0, self-consistently in PBEsol, without spin or spin–orbit coupling and with no atom moved.", "The band edges were sought on the k-mesh, and at the ground state's own edges and nearest valleys."], "values": {"band_gap_by_ACBN0_in_eV": 2.86, "mean_U_of_the_most_electronegative_anion's_p_shell_by_ACBN0_in_eV": 5.1}, "structure": {"cell": {"a": 8.911, "b": 4.275, "c": 14.072}, "sites": [["Tl", "4c", 0.0601, 0.25, 0.1704], ["Hg", "4c", 0.3268, 0.25, 0.95], ["Cl", "4c", 0.2201, 0.25, 0.7909], ["Cl", "4c", 0.3441, 0.25, 0.5134], ["Cl", "4c", 0.4594, 0.25, 0.1044]], "relaxed_in": "r²SCAN+rVV10", "starting_structure": "a calculated one from the Materials Project"}, "notes_on_the_results": {"notes": ["Hubbard U: Hg 5d 8.44, Tl 5d 9.89, Cl1 3p 5.24, Cl2 3p 5.02 and Cl3 3p 5.12 eV. No other shell gets one. A state counts towards a U by its share on that shell, so the U is smaller, often by half, where the shell's band mixes with another.", "Band gap: those U's give 2.86 eV (Quantum ESPRESSO, which checks it, gives 2.85 eV). It is direct. In plain PBEsol, on the same structure, the gap is 2.36 eV."]}, "run_times": {"this_calculation": ["Octopus, PBEsol ACBN0 self-consistent DFT+U ground state with a second run without U (20 atoms, 16 k-points, 26×54×84 real-space grid): 2.7 h on 32 vCPUs (Intel Xeon)."]}}